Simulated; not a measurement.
{"formula": "LaYIn3", "space_group": "Cmcm", "property": "orbital make-up of the electronic states", "method": {"name": "r²SCAN, with Löwdin's projections of the states", "program": "our DFT code", "known_error": "In our tests on 61 crystals, our DFT code and VASP agreed within 0.05 eV on a centre and 1 point on a share nine times in ten, but another choice of orbitals often changes a share by 10 to 60% of itself, and typically moves a centre by 0.1 eV, or by 0.3 for an early metal's d and 0.7 for a metal's p."}, "notes": ["Our DFT code projects the states on free atoms' orbitals, made orthogonal by Löwdin's method, and our own script averages over energy, so counts and shares are approximate.", "A shell's centre is the mean energy of the middle 80% of its filled states, over all its element's atoms, and its marks are the means around their 10% and 90% points. Its count includes its share of the bonds, so a formally empty shell has one too.", "Energies are from the Fermi level, and states are counted down to −12 eV, or −17 for La 5d, Y 4d, In 5s and In 5p. A shell may have gaps between its marks, so its centre is a mean and needn't be a level. Weight in a distant band can pull a mark far out, and the centre too.", "Densities of states are of both spins, and are converged to about 5%, except beside narrow peaks and in dips. Those at the Fermi level are averaged over about 0.1 eV, so beside a steep edge they take in its tail.", "The rest of the states lies in shells that aren't named, such as most elements' outer s, or in no orbital, as between the atoms. Most metals' empty p shells aren't projected on, so their neighbours' counts and shares take in part of that weight.", "The d shells of La and Y are wide enough to take in part of the neighbours' states, so their weight in the filled states and at the Fermi level can be too high.", "The f shell of La is empty in the free atom, so its count is mixed in from other states, and its weight in the filled states and at the Fermi level depends much on the projection.", "These states are calculated without spin–orbit coupling, which would split In 5p."], "caution": "The crystal's structure or ground state is in some doubt; see the notes after the results.", "structure": {"cell": {"a": 3.95, "b": 29.36, "c": 4.841}, "sites": [["La", "4c", 0, 0.0748, 0.25], ["Y", "4c", 0, 0.7888, 0.25], ["In", "4c", 0, 0.3768, 0.25], ["In", "4c", 0, 0.475, 0.25], ["In", "4c", 0, 0.6801, 0.25]], "relaxed_in": "r²SCAN", "starting_structure": "a calculated one from the Alexandria database"}, "values": {"filled_shells": {"La 5d": {"electrons_per_atom": 2.2, "centre_eV": -1.83, "lower_mark_eV": -6.0, "upper_mark_eV": -0.3}, "La 4f": {"electrons_per_atom": 0.1, "centre_eV": -1.38, "lower_mark_eV": -4.1, "upper_mark_eV": -0.2}, "Y 4d": {"electrons_per_atom": 2.0, "centre_eV": -1.61, "lower_mark_eV": -5.2, "upper_mark_eV": -0.2}, "In 5s": {"electrons_per_atom": 1.1, "centre_eV": -5.99, "lower_mark_eV": -7.7, "upper_mark_eV": -3.1}, "In 5p": {"electrons_per_atom": 2.1, "centre_eV": -2.35, "lower_mark_eV": -6.0, "upper_mark_eV": -0.6}}, "states_at_the_fermi_level_per_eV_per_atom": 0.56, "mean_states_per_eV_per_atom_in_ranges_from_the_fermi_level": {"−1.5 to 0 eV": 0.63, "−0.3 to 0 eV": 0.56, "0 to 0.3 eV": 0.56, "0 to 1.5 eV": 0.7}, "shares_at_the_fermi_level_percent": {"Y 4d": 35, "La 5d": 27, "In 5p": 27, "La 4f": 3, "In 5s": 3, "the rest": 4}, "states_at_the_fermi_level_per_eV_per_atom_of_its_element": {"La 5d": 0.76, "La 4f": 0.086, "Y 4d": 0.98, "In 5s": 0.027, "In 5p": 0.25}}, "ground_state": {"method": "r²SCAN", "program": "our DFT code", "energy_above_hull_meV_per_atom": 30, "magnetic_order": "ferromagnetic", "kind_of_order_is_decided_in_this_method": false}, "notes_on_the_results": {"notes": ["Within 1.5 eV of the Fermi level the density of states, per eV and atom and averaged over about 0.1 eV, is highest (1.19) at the upper end of that range. Within 1.5 eV of the Fermi level it is lowest (0.55) at +0.15 eV.", "The remaining notes are on the crystal's structure and ground state.", "The magnetic order is undecided, since the lowest states are too close to rank with confidence. DFT often gives a metal weak moments that the real one lacks, so this one's may not be real."]}, "run_times": {"this_property": ["Our DFT code, r²SCAN single point with density of states (10 atoms, 648 k-points, 4,046-point k-mesh for the density of states, spin-polarised): 3.6 min on 16 vCPUs (AMD EPYC)."]}}